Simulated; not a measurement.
{"formula": "Sr5Ta5O17", "space_group": "Pnnm", "property": "relaxed structure and formation energy", "method": {"name": "r²SCAN", "program": "dft", "known_error": "On oxides and halides in our tests, it missed measured formation enthalpies by 0.07 eV per atom and volumes by 1% on average. Its competing phases and elements may have used any of our builds. Put on one zero, their energies agreed within 0.13 meV per atom in nine of ten, but about one magnetic run in fifty ended in another state."}, "notes": ["A learned potential took the relaxation's first steps, and DFT finished it. No distortion of lower symmetry was looked for, except any that an order of spins or orbitals brings, so the crystal may be unstable against one.", "The values with spin–orbit coupling rest on a further run, with no atom moved. All the others leave it out.", "The hull is built from a list of measured and predicted phases of these elements, in the same method. Most of those were relaxed by a learned potential and then loosely by DFT, which in a few left the potential's cell as it was.", "In our tests the cohesive energies of 22 transition metals missed by 0.4 eV per atom on average, and a compound carries its elements' errors in proportion.", "The states at the Fermi level are averaged over about 0.1 eV.", "A label such as Sr1 counts that element's sites, in the structure's order.", "The formation energy is relative to fcc Sr (ferromagnetic in r²SCAN, unlike the real metal; the moments lower that metal by about 8 meV per Sr atom), bcc Ta and O₂ molecules.", "Our list of phases has no other structure of this formula, so none was compared."], "structure": {"cell": {"a": 5.676, "b": 32.953, "c": 3.99}, "sites": [["Sr", "2a", 0, 0, 0], ["Sr", "4g", 0.0194, 0.2194, 0], ["Sr", "4g", 0.4913, 0.0901, 0], ["Ta", "2c", 0, 0.5, 0], ["Ta", "4g", 0.0073, 0.3245, 0], ["Ta", "4g", 0.5013, 0.5887, 0], ["O", "2d", 0, 0.5, 0.5], ["O", "4g", -0.003, 0.0835, 0], ["O", "4g", 0.2221, 0.716, 0], ["O", "4g", 0.2208, 0.3779, 0], ["O", "4g", 0.2363, 0.5451, 0], ["O", "4g", 0.2545, 0.6277, 0], ["O", "4g", 0.2576, 0.2883, 0], ["O", "4g", 0.2725, 0.4612, 0], ["O", "4g", 0.5001, 0.8321, 0]], "relaxed_in": "r²SCAN", "before_relaxation": {"source": "a guess, made by putting other elements into another crystal's structure, and relaxing or resizing it with learned potentials", "space_group": "Pnnm", "cell": {"a": 5.699, "b": 33.184, "c": 3.968}, "sites": [["Sr", "2a", 0, 0, 0], ["Sr", "4g", 0.021, 0.2203, 0], ["Sr", "4g", 0.4981, 0.0889, 0], ["Ta", "2c", 0, 0.5, 0], ["Ta", "4g", 0.0098, 0.3251, 0], ["Ta", "4g", 0.4981, 0.5883, 0], ["O", "2d", 0, 0.5, 0.5], ["O", "4g", 0.0011, 0.0811, 0], ["O", "4g", 0.2199, 0.7149, 0], ["O", "4g", 0.2302, 0.3781, 0], ["O", "4g", 0.2406, 0.5436, 0], ["O", "4g", 0.2505, 0.6261, 0], ["O", "4g", 0.2557, 0.2885, 0], ["O", "4g", 0.2631, 0.4604, 0], ["O", "4g", 0.4987, 0.8341, 0]]}}, "values": {"formation_energy_eV_per_atom": -3.298, "energy_above_hull_meV_per_atom": 8, "cohesive_energy_eV_per_atom": 6.89, "band_gap_eV": 0.0, "states_at_fermi_level_per_eV_per_atom": 0.09, "unenhanced_sommerfeld_coefficient_mJ_per_K2_per_mol_of_atoms": 0.21, "density_g_per_cm3": 7.19, "volume_Å3_per_atom": 13.82, "magnetic_order": "none", "formation_energy_with_spin_orbit_eV_per_atom": -3.296, "band_gap_with_spin_orbit_eV": 0.0, "states_at_fermi_level_with_spin_orbit_per_eV_per_atom": 0.09, "dimensions_of_bonding": 3, "is_polar": false, "nearest_neighbours_Å": {"Ta–O": 1.85, "Sr–O": 2.48}, "neighbours": {"Sr1 and Sr3": "12 O at 2.56 to 3.06 Å [SrO₁₂ cuboctahedron]", "Sr2": "7 O (6 at 2.48 to 2.64 and 1 at 3.21 Å) [1 more O at 3.40 Å]", "Ta1, Ta2 and Ta3": "6 O at 1.85 to 2.17 Å [TaO₆ octahedron, uneven bonds, angles 78 to 103°]", "O1 and O5": "2 Ta at 1.99 to 2.08 Å (176 to 180° apart) and 4 Sr at 2.80 to 2.97 Å", "O2": "2 Ta at 2.00 Å (170° apart) and 3 Sr (1 at 2.75, 1 at 2.81 and 1 at 2.88 Å)", "O3 and O7": "1 Ta at 1.85 to 1.86 Å and 3 Sr at 2.48 to 2.64 Å", "O4": "2 Ta at 1.92 and 2.14 Å (159° apart) and 2 Sr at 2.60 Å", "O6": "2 Ta at 1.90 and 2.17 Å (176° apart) and 2 Sr at 2.73 Å", "O8": "2 Ta at 2.01 and 2.09 Å (168° apart) and 4 Sr (2 at 2.70 and 2 at 3.06 Å)", "O9": "2 Ta at 2.01 Å (165° apart) and 2 Sr at 2.56 and 3.21 Å"}, "shortest_distances_of_other_pairs_Å": {"Sr–Ta": 3.44, "Sr–Sr": 3.99, "Ta–Ta": 3.99}, "lowest_mixture_of_other_formulas": [{"formula": "Sr2Ta2O7", "space_group": "Cmcm", "share_of_atoms": 0.815, "formation_energy_eV_per_atom": -3.331, "structure_is_from": "the Materials Project"}, {"formula": "Sr5Ta4O15", "space_group": "P-3c1", "share_of_atoms": 0.178, "formation_energy_eV_per_atom": -3.329, "structure_is_from": "the Materials Project"}, {"formula": "Ta", "space_group": "P-42_1m", "share_of_atoms": 0.007, "formation_energy_eV_per_atom": -0.01, "lies_below_the_elements_reference": true, "structure_is_from": "the Materials Project"}], "energy_above_that_mixture_meV_per_atom": 8}, "notes_on_the_results": {"notes": ["Through its 12 O, Sr1 shares faces with 6 Sr and 8 Ta, and corners with 10 Sr. Through its 7 O, Sr2 shares edges with 6 Sr and 3 Ta, and corners with 1 Sr and 2 Ta. Through its 12 O, Sr3 shares faces with 4 Sr and 8 Ta, and corners with 8 Sr. Through its 6 O, Ta1 shares faces with 8 Sr, and corners with 6 Ta (Ta–O–Ta 168 to 180°). Through its 6 O, Ta2 shares faces with 2 Sr, edges with 3 Sr, and corners with 2 Sr and 4 Ta (Ta–O–Ta 159 to 176°). Through its 6 O, Ta3 shares faces with 6 Sr, and corners with 6 Ta (Ta–O–Ta 159 to 176°).", "The relaxed crystal is itself among the listed phases, one built by analogy with a form of Sr₅Nb₅O₁₇.", "No lower state came from starting with parallel or opposed spins. The first, coarse run had moments, which died in the relaxation.", "Its Fermi level lies about 0.4 eV above a gap of about 3.3 eV, with 2 electrons between them for every 54 atoms. A functional without exact exchange, or a high symmetry, can spread out a carrier that the real crystal traps."]}, "run_times": {"relaxation_and_ground_state": ["The learned potential PET-MAD, first guess at the structure, which DFT may not use (54 atoms): 25 s on 4 vCPUs (AMD EPYC).", "r²SCAN single point, 19 runs: from 15 s (54 atoms, 42 k-points, light settings) to 2.5 min (108 atoms, 20 k-points, spin-polarised, light settings) on 16 vCPUs (AMD EPYC), summing to 15 min.", "r²SCAN relaxation, 3 runs (54 atoms): from 88 s (126 k-points, 5 steps) to 3.4 min (60 k-points, spin-polarised, 10 steps) on 16 vCPUs (AMD EPYC), summing to 7.2 min.", "r²SCAN single point with band energies (54 atoms, 60 k-points, bands at 103 k-points): 2.0 min on 16 vCPUs (AMD EPYC).", "r²SCAN single point with density of states (54 atoms, 36 k-points, 288-point k-mesh for the density of states): 62 s on 16 vCPUs (AMD EPYC).", "r²SCAN+SOC single point with density of states (54 atoms, 36 k-points, 288-point k-mesh for the density of states): 4.4 min on 16 vCPUs (AMD EPYC).", "Together these used 7.9 vCPU-hours."]}}